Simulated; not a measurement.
{"formula": "ScRhAs", "space_group": "Pnma", "property": "plasma frequency and Fermi velocity", "method": {"name": "r²SCAN", "program": "The DFT code and BoltzTraP2 26.3.1", "known_error": "In our tests on 28 metals, its plasma frequencies missed the measured ones by 13% in the median and were mostly too high, most of all in the magnets Fe and FeSn, at 1.7 and 2.6 times the measured."}, "notes": ["BoltzTraP2 interpolated the bands from 470 irreducible k-points. The sums over the Fermi surface are at 300 K, without spin–orbit coupling. The plasma frequency is Drude's, unscreened. All electrons are taken to have one mean free path λ, which isn't calculated. Correlations that make electrons heavier are left out."], "structure": {"cell": {"a": 6.546, "b": 3.986, "c": 7.535}, "sites": [["Sc", "4c", 0.0292, 0.25, 0.1851], ["Rh", "4c", 0.1522, 0.25, 0.5616], ["As", "4c", 0.2646, 0.25, 0.8795]], "relaxed_in": "r²SCAN", "starting_structure": "a calculated one from the Alexandria database"}, "values": {"plasma_frequency_eV": 2.74, "rms_fermi_velocity_1e5_m_per_s": 2.5, "resistivity_times_mean_free_path_1e-16_ohm_m2": 18.9, "lowest_plasma_frequency_eV": 1.87, "highest_plasma_frequency_eV": 3.15, "resistivity_times_mean_free_path_along_best_axis_1e-16_ohm_m2": 14.6, "resistivity_times_mean_free_path_along_worst_axis_1e-16_ohm_m2": 37.3}, "ground_state": {"method": "r²SCAN", "program": "dft", "energy_above_hull_meV_per_atom": 5, "magnetic_order": "none"}, "notes_on_the_results": {"notes": ["The plasma frequency is 3.15 eV along b, 3.03 along a and 1.87 along c, with a root mean square of 2.74. On their own k-mesh, these sums have 0.75 states per eV and atom at the Fermi level.", "The resistivity times λ is 14.6 × 10⁻¹⁶ Ω m² along b, 15.7 along a and 37.3 along c, with a harmonic mean of 18.9.", "The remaining notes are on the crystal's structure and ground state.", "The crystal lies 5 meV per atom above another structure of this formula, one from OQMD in space group P-62m."]}, "run_times": {"this_property": ["r²SCAN single point with band energies, 5 runs (12 atoms, 224 k-points): from 9 s (bands at 78 k-points) to 23 s (bands at 320 k-points) on 16 vCPUs (AMD EPYC), summing to 81 s.", "BoltzTraP2, band interpolation and Boltzmann transport, 3 runs (12 atoms, 6 bands): from 3 s (78 irreducible k-points) to 3 s (470 irreducible k-points) on 4 vCPUs (AMD EPYC), summing to 9 s.", "Together these used 22 vCPU-minutes."]}}